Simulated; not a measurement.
{"formula": "La2Pd3Si2", "space_group": "C2/m", "property": "optical response and colour of a metal", "method": {"name": "r²SCAN", "program": "dft", "known_error": "In our tests on 21 metals, its reflectance near 633 nm missed the measured one by 4 percentage points in the median, but by 19 to 28 in copper, TiN and AuAl₂, and in an earlier test by 38 in VN."}, "notes": ["The spectrum is that of independent particles, without local fields or spin–orbit coupling. The free electrons' damping isn't calculated, but taken as 0.1 eV. The transitions between bands are smeared by 0.1 eV, and their lifetimes, which would smooth peaks and dips, are left out.", "A reflectance is a flat surface's at normal incidence, and the colour is that of its mirror reflection in daylight. They and ε are means over polarisations. The film is free-standing and has that mean ε, and the sunlight is AM1.5G. The sphere is far smaller than the wavelength, and a value for a range is a mean over photon energy. The dip is the lowest clear local minimum from 390 to 750 nm, and its place is only rough.", "r²SCAN misplaces the f levels of La, so the transitions from or to them are unreliable.", "The lowest plasmon is taken as the first energy at which ε₁ rises through zero with an ε₂ under 2, or under 5 if that zero is sharp. The strongest peak of energy loss can lie far higher. Over 8 eV ε₁ often grazes zero, so the plasmon can be many eV wide, and another zero could have counted. Its energy hasn't been tested against measurement."], "values": {"unscreened_plasma_energy_of_free_electrons_eV": 3.82, "least_unscreened_plasma_energy_over_polarisations_eV": 2.71, "polarisation_of_plasmon_and_onset": "in the direction in which the crystal conducts best", "lowest_plasmon_eV": 13.67, "interband_onset_eV": null, "reflectance_percent": {"450 nm": 47, "550 nm": 48, "633 nm": 53, "650 nm": 54}, "permittivity_at_633_nm": {"ε1": -0.5, "ε2": 18}, "dip_in_reflectance": {"wavelength_nm": 500, "reflectance_percent": 45}, "interband_ε2": {"0.5 eV": 31, "0.75 eV": 31, "1 eV": 23, "1.25 eV": 24, "1.5 eV": 24, "2 eV": 17, "3 eV": 14, "5 eV": 7.0}, "plasmonic_quality_−ε1/ε2_at_633_nm": 0.03, "colour_CIELAB": {"L*": 75, "a*": 5, "b*": 1, "C*": 5}, "sunlight_absorbed_by_an_opaque_piece_percent": 46, "daylight_through_a_10_nm_film_percent": 29, "width_of_hyperbolic_range_eV": 0.0, "absorption_of_a_small_sphere_in_water_um2_per_um3": {"400 to 700 nm": 16, "700 to 1350 nm": 5.3}, "mean_interband_ε2_from_800_to_2500_nm": 26}, "structure": {"cell": {"a": 10.974, "b": 3.982, "c": 7.17, "beta": 115.79}, "sites": [["La", "4i", 0.3691, 0, 0.2332], ["Pd", "2a", 0, 0, 0], ["Pd", "4i", 0.144, 0, 0.4267], ["Si", "4i", 0.3505, 0, 0.7765]], "relaxed_in": "r²SCAN", "starting_structure": "a calculated one from the Alexandria database"}, "ground_state": {"method": "r²SCAN", "program": "dft", "energy_above_hull_meV_per_atom": 95, "magnetic_order": "none"}, "notes_on_the_results": {"notes": ["The free electrons' plasma energy is 3.82 eV (5.3 along b, 3.0 nearly perpendicular to the ab plane and 2.7 at 8° from a). The plasmon is given for light polarised in the direction in which the crystal conducts best. That polarisation's ε₁ first rises through zero at 2.32 eV, but with an ε₂ of 14 that is too damped to count as a plasmon. The lowest zero that is sharp, or has little loss, is the plasmon at 13.67 eV.", "For light polarised in the direction in which the crystal conducts best, the ε₂ of the transitions between bands is already over 1 at 0.3 eV, the lowest energy that is looked at, so no onset is given. A clear window, in which it stays under 1 just above the plasmon, is looked for only where the plasmon lies under 5 eV.", "At 633 nm, by axis, ε is −3.6 + 17i along b, −0.94 + 17i at 53° from c and 3.0 + 21i at 27° from a. Depending on the polarisation, the reflectance runs from 51 to 55%, a contrast of 5 points by the unrounded values.", "The absorption of a small sphere of it in water has no strong, clear peak between 0.5 and 5 eV, but rises to 64 μm² per μm³ by 5 eV. The sphere's plasmon needs ε₁ near −3.5 and a small ε₂.", "From 0.43 eV to 2.32 eV, ε₁ is negative for one polarisation and positive for another, and that is the widest of several such stretches. But to count as hyperbolic it has to be larger in size than ε₂ in both, and no such range is 0.05 eV wide. Within that stretch it comes nearest at 0.97 eV, where ε is −14 + 23i along b and 11 + 19i at 15° from a.", "The remaining notes are on the crystal's structure and ground state.", "Another structure of this formula, one built by analogy with a form of La₂Ni₃Si₂, in space group P2_1/c, lies 31 meV per atom below the crystal."]}, "run_times": {"this_property": ["r²SCAN single point with independent-particle optics (7 atoms, 450 k-points, 124 bands, k·p interpolation between the k-points): 2.2 min on 4 vCPUs (AMD EPYC)."]}}